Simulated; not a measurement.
{"formula": "TaNb5Mo6", "space_group": "Immm", "property": "electric field gradients and quadrupole couplings", "method": {"name": "r²SCAN", "program": "dft", "known_error": "In our tests on 74 crystals, 83 quadrupole couplings of various elements lay typically 10% from the measured ones, and within 25% four times in five, though small ones can be far off."}, "notes": ["Spin–orbit coupling is left out, which can move the gradients at and beside Ta. In our tests it moved some heavy elements' by next to nothing, and Bi's in Bi₂Se₃ by over half."], "caution": "Some of these results are doubtful; see the notes after them.", "structure": {"cell": {"a": 4.552, "b": 6.435, "c": 13.656}, "sites": [["Ta", "2a", 0, 0, 0], ["Nb", "2d", 0.5, 0, 0.5], ["Nb", "4i", 0, 0, 0.3332], ["Nb", "4j", 0.5, 0, 0.1659], ["Mo", "4h", 0, 0.2496, 0.5], ["Mo", "8l", 0, 0.2502, 0.1668]], "relaxed_in": "r²SCAN", "starting_structure": "a calculated one from the Alexandria database"}, "values": {"sites": null}, "ground_state": {"method": "r²SCAN", "program": "dft", "energy_above_hull_meV_per_atom": 1, "magnetic_order": "none"}, "notes_on_the_results": {"notes": ["The gradients are for atoms at rest. Vzz is the tensor's principal value of largest size, in 10²¹ V/m², and η its asymmetry. C_Q is the size of eQVzz/h, for ⁹³Nb, which has spin 9/2 and Q = −320 mb (Stone, IAEA, INDC(NDS)-0833, 2021). A site's number counts its element's sites in the structure's order. None is given as a value, since a gradient at Nb didn't settle.", "The gradient at Nb1 didn't settle, since its Vzz of about −0.38 changes by 0.28 on a coarser mesh of k-points.", "The gradient at Nb2 didn't settle, since its Vzz of about +0.18 changes by 0.33 on a coarser mesh of k-points.", "The gradient at Nb3 didn't settle, since its Vzz of about +0.33 changes by 0.31 on a coarser mesh of k-points.", "Vzz at other sites: Ta −0.29, Mo1 +0.82, Mo2 −0.84. Vzz at Ta is unsure, since it changes much with the k-points.", "At another element's site that isn't called unsure, a coarser mesh of k-points may change the gradient by up to a quarter, or by 0.04 × 10²¹ V/m² where it is small."]}, "run_times": {"this_property": ["r²SCAN single point with electric field gradients, 2 runs (12 atoms): 11 s (480 k-points) and 15 s (960 k-points) on 16 vCPUs (AMD EPYC)."]}}